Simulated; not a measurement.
{"step": "Co(NO)* → Co* + NO*", "covered_by": "Co*, 3 in the cell, or 2.7 a nm²", "face": "CoSi₂(111)", "about": "Part of a network of reactions for the thermal atomic layer deposition of CoSi2 on itself. The slab was cut from the crystal at rev-vdW-DF2's lattice (a = 5.349 Å), and is 10.7 Å thick, with its lowest 50% of atoms held and Si outermost. In rev-vdW-DF2 it had the lowest surface energy of 18 endings of 9 low-index faces that aren't polar, each in its smallest cell, at chemical potentials midway between those of the film's equilibria with its two neighbouring solids. In rev-vdW-DF2's tests of this slab with Cl, CO and an adatom, a finer k-mesh than the energies' moved an energy of adsorption by up to 0.02 eV (1.6%), a wider cell (where the site was the same) by 0.01 eV (1.2%), and more held layers by 0.09 eV (7.5%), where the percentages are of those energies' mean size.", "method": "Plane-wave PAW DFT in our DFT code. rev-vdW-DF2 made the structures and vibrations, from starts that learned potentials proposed, and r²SCAN+rVV10, optB88-vdW and RPBE are single points on those structures. optB88-vdW is close kin to rev-vdW-DF2, so their agreement shows little. RPBE has no dispersion, so it binds large fragments too weakly, to the slab and to each other. A star marks what is adsorbed. Energies are electronic, with no zero-point energy unless they say so. PET-MAD ran with D3 dispersion. The slab is Co36Si72, with its lowest 54 atoms held, in a cell of 1.12 nm² by 27.5 Å, with a dipole correction. Its k-mesh is 2×2 shifted for structures and 3×3 shifted for energies, which are extrapolated from a Gaussian smearing of 0.2 eV. Each energy had a search for lower electronic states. rev-vdW-DF2's also tested for a magnet, and the other methods have spin only where it found one. But r²SCAN+rVV10, which favours magnets, was tried with spin on this layer in any case. In a bond or a structure the slab's atoms are marked (s) and the layer's (l), and z is from the slab's highest atom under the layer alone. Atoms count as bonded within 1.22 times the sum of their covalent radii plus 0.1 Å, and hollows of different stacking aren't told apart. Wavenumbers are with the slab held still, so by the reduced mass the stretch of a bond to one of its atoms is too low, by up to about half where that atom is much the lighter. The layer is held still too, so the stretch of a heavy atom's bond to one of its light atoms can be several times too low. The layer serves as the surface. Its atoms stay near their places in the lowest arrangement found in which all touch the slab, and none of the slab's moves by over about 1.8 Å. Each energy is taken against that layer alone. Whatever the equation names is added to the whole layer. Whether such a layer would form, or last at a process's temperature, isn't tested here. Each reactant and product is at its lowest found, in a cell of its own with the whole layer.", "the_layer_alone_in_rev-vdW-DF2": {"copies_by_their_bonds": {"Co to 3 Co and 4 Si": 3}}, "search": "The learned potential PET-MAD began 18 scans and 40 guesses with the bonds half made, and refined the lowest. DFT tried 2 of its lowest paths, and a lower one may exist. Moves between sites are taken to be faster than the step.", "known_errors": ["Against 15 barriers of small molecules on Ru, Rh, Ir and NiAl, derived from measurements (three are those of functionals that match molecular beams, one of them RPBE), the mean absolute error was 0.41 eV (46% of the mean size) in rev-vdW-DF2, 0.50 (55%) in r²SCAN+rVV10, 0.35 (39%) in optB88-vdW and 0.16 (18%) in RPBE. On average rev-vdW-DF2 put the 7 from the gas 0.56 eV (77%) too low, the 5 splittings on the surface 0.29 eV (31%) too low and the 3 recombinations 0.28 eV (22%) too high. In rev-vdW-DF2, 29 differences between them of over 0.2 eV (0.87 on average) were 58% off, and 86% had the right sign. So rev-vdW-DF2 missed our pass mark (0.2 eV and 25%, with differences under 50% off and 85% right in sign). RPBE met it. Trends between faces are barely tested. No measured case had a halogen, a precursor or a large ligand, or was on Mo or a silicide.", "In all 26 whole reactions that were checked against tabulated enthalpies (of metal halides, carbonyls and RuO₄), all four methods put the way from the gaseous precursor to the film too far uphill, by a mean 1.6 to 1.9 eV a molecule (47% to 57% of the mean size). Their spread doesn't show this error, and how it's shared among the steps is unknown.", "That check is of clean faces. Among spectators only two values were checked, water's binding among O on Ru and CO's barrier to burning among O on Rh (with 0.44 of a layer, against the measured 0.5), and the mean absolute error was 0.18 eV (20% of the mean size) in rev-vdW-DF2, 0.33 (37%) in r²SCAN+rVV10, 0.18 (21%) in optB88-vdW and 0.27 (30%) in RPBE. These are too few for a pass.", "A lower arrangement may exist. A fragment that is no step's reactant has seldom had such a start.", "Of 161 random states and tops on covered faces, a search twice as long from another seed found one lower by over 0.1 eV for 29 (18%), by 1.12 eV at most, and only a higher one for 25. It found one for 1 of the 2 that had none.", "In 14 random cases with no spin in the narrower cells, VASP's r²SCAN+rVV10 gave the saddles' heights over their two ends within 0.008 eV of this program's on average (1.0% of their mean size), and 0.04 eV at worst."], "outcome": "The top is a saddle that was converged on DFT's forces, with a negative curvature along its mode. DFT relaxations from its two sides gave the structures before and after it. Those could stop at 0.05 eV/Å, so either may be a shelf and no true minimum.", "top_above_the_reactants_eV": {"covered": {"rev-vdW-DF2": 1.46, "r²SCAN+rVV10": 1.68, "optB88-vdW": 1.46, "RPBE": 1.64, "range": "0.22 eV, 14% of their mean size (0.22 eV without RPBE)"}, "clean": {"rev-vdW-DF2": 1.52, "r²SCAN+rVV10": 1.35, "optB88-vdW": 1.49, "RPBE": 1.83}}, "top_above_the_products_eV": {"covered": {"rev-vdW-DF2": 1.55, "r²SCAN+rVV10": 1.71, "optB88-vdW": 1.55, "RPBE": 1.73, "range": "0.18 eV, 11% of their mean size (0.16 eV without RPBE)"}, "clean": {"rev-vdW-DF2": 0.45, "r²SCAN+rVV10": 0.47, "optB88-vdW": 0.48, "RPBE": 0.44}}, "reaction_energy_eV": {"covered": {"rev-vdW-DF2": -0.09, "r²SCAN+rVV10": -0.04, "optB88-vdW": -0.09, "RPBE": -0.08, "range": "0.05 eV, of values near zero (0.05 eV without RPBE)", "signs": "agree"}, "clean": {"rev-vdW-DF2": 1.08, "r²SCAN+rVV10": 0.88, "optB88-vdW": 1.01, "RPBE": 1.38}}, "rise_of_the_top_from_the_clean_face_eV": {"rev-vdW-DF2": 0.23, "r²SCAN+rVV10": 0.77, "optB88-vdW": 0.25, "RPBE": 0.19, "range": "0.58 eV, 161% of their mean size (0.54 eV without RPBE)", "signs": "agree"}, "rates": {"about": "By transition-state theory, at kT/h over the highest in free energy of the top and the two sides, with no tunnelling, diffusion or count of equivalent paths. Where two fragments meet, a constant is per site, and is to be multiplied by both coverages. The adsorbate's atoms vibrate harmonically on a rigid slab, with imaginary modes and those under 50 cm⁻¹ raised to that, which understates the entropy of what is loosely bound. They leave out the layer's own vibrations and the entropy of its arrangements.", "°C": [200, 300, 400], "forward": {"rev-vdW-DF2_zero_point_change_to_the_top_eV": -0.07, "rev-vdW-DF2_prefactor_over_the_top_at_300_°C_per_s": "3.9e+12", "log10_rate_constant_per_s": {"rev-vdW-DF2": [-2.4, 0.3, 2.2], "r²SCAN+rVV10": [-4.6, -1.6, 0.6], "optB88-vdW": [-2.3, 0.3, 2.2], "RPBE": [-4.3, -1.3, 0.8], "range": [2.3, 1.9, 1.6], "range_without_RPBE": [2.3, 1.9, 1.6]}}, "backward": {"rev-vdW-DF2_zero_point_change_to_the_top_eV": -0.06, "rev-vdW-DF2_prefactor_over_the_top_at_300_°C_per_s": "4.7e+12", "log10_rate_constant_per_s": {"rev-vdW-DF2": [-3.2, -0.4, 1.6], "r²SCAN+rVV10": [-4.9, -1.8, 0.4], "optB88-vdW": [-3.2, -0.4, 1.6], "RPBE": [-5.1, -2.0, 0.3], "range": [1.9, 1.6, 1.3], "range_without_RPBE": [1.7, 1.4, 1.2]}}}, "in_rev-vdW-DF2": {"apart": {"Co(NO)*": "Co to 3 Co and 4 Si", "Co*": "Co to 3 Co and 4 Si", "NO*": "N to 1 Co"}, "along_the_path": {"before": {"eV_against_the_top_on_the_structures_mesh": -0.2, "parting_Co1–N2_Å": 1.9, "bonded": "Co to 3 Co and 4 Si; N to 1 Co and 1 Si"}, "top": {"eV_against_the_top_on_the_structures_mesh": 0.0, "parting_Co1–N2_Å": 2.42, "bonded": "Co to 3 Co and 4 Si; N to 1 Co and 1 Si"}, "after": {"eV_against_the_top_on_the_structures_mesh": -1.49, "parting_Co1–N2_Å": 4.39, "bonded": "Co to 3 Co and 4 Si; N to 1 Co"}}, "at_the_top": {"bonds_to_the_slab_Å": {"Co1–Si(s)": [2.22, 2.25, 2.29, 2.33], "Co1–Co(s)": [2.56, 2.57, 2.57], "N2–Co(l)": [1.82], "N2–Si(s)": [1.99]}, "own_bonds_Å": {"N2–O3": 1.22}, "bader_charge_e": -0.92, "bader_charges_e": {"Co1": -0.18, "N2": -0.35, "O3": -0.39}, "work_function_eV": {"the_layer_alone": 4.92, "with_it": 5.13}, "wavenumbers_cm-1": "117i 80 103 181 211 224 238 376 1432", "moment_of_the_cell_μB": {"the_layer_alone": 2.09, "with_it": 0}, "structure_Å": "Co1 0.00 0.00 0.20; N2 2.13 0.28 1.31; O3 1.89 0.20 2.50; Si(s) -0.04 -0.04 -2.02; Co(s) 1.85 -1.12 -1.16; Co(s) -0.10 2.19 -1.13; Co(s) -1.94 -1.10 -1.07; Si(s) -0.13 -2.24 -0.25; Si(s) -1.99 1.09 -0.33; Si(s) 1.79 1.23 -0.41; Co(l) 3.63 0.05 0.30"}}, "notes": ["The equation's Co* is a further atom on the whole layer, which is often bound more weakly than the layer's own, and its coverage isn't the layer's."], "doubts": ["Some of these results are doubtful; see the notes after them."], "notes_on_the_results": {"doubts": ["Co(NO)* has a moment in r²SCAN+rVV10 that differs from rev-vdW-DF2's by over 2 μB, so that energy may include the slab's own magnetism.", "Co(NO)* had the program's warning on its electronic state: unconfirmed state.", "Co* has a moment in r²SCAN+rVV10 that differs from rev-vdW-DF2's by over 2 μB, so that energy may include the slab's own magnetism.", "NO* has a moment in r²SCAN+rVV10 that differs from rev-vdW-DF2's by over 2 μB, so that energy may include the slab's own magnetism.", "NO* had the program's warning on its electronic state: unconfirmed state.", "The top had the program's warning on its electronic state: changed order.", "The layer alone has a moment in r²SCAN+rVV10 that differs from rev-vdW-DF2's by over 2 μB, so that energy may include the slab's own magnetism."]}, "run_times": ["a search for a fragment's layers with the learned potential PET-MAD (134 atoms): 1,951 s on 16 vCPUs (AMD EPYC).", "anneals by molecular dynamics, and relaxations with a learned potential, and not DFT (111 atoms): 130 s on one shared H100.", "relaxations with a learned potential, and not DFT (111 atoms): 1 s on one shared H100.", "rev-vdW-DF2 relaxation of a slab in our DFT code, 3 runs (111 atoms): 163 to 246 s each on 16 vCPUs (AMD EPYC).", "rev-vdW-DF2 single point on a slab in our DFT code, with a search for lower electronic states (111 atoms): 543 s on 32 vCPUs (AMD EPYC).", "a search for a fragment's poses with the learned potential PET-MAD (114 atoms): 1,259 s on 16 vCPUs (Intel Xeon).", "a search for a step's saddles with the learned potential PET-MAD (114 atoms): 1,480 s on 16 vCPUs (AMD EPYC).", "rev-vdW-DF2 search for a saddle and its ends in our DFT code, with the learned potential PET-MAD choosing the steps (114 atoms): 1,802 s on 16 vCPUs (Intel Xeon).", "r²SCAN+rVV10 single point on a slab in our DFT code, with a search for lower electronic states, 2 runs (111 to 114 atoms): 398 to 1,461 s each on 32 vCPUs (AMD EPYC, Intel Xeon).", "optB88-vdW single point on a slab in our DFT code, with a search for lower electronic states (111 atoms): 260 s on 32 vCPUs (AMD EPYC).", "RPBE single point on a slab in our DFT code, with a search for lower electronic states (111 atoms): 142 s on 32 vCPUs (AMD EPYC).", "rev-vdW-DF2 single point on a slab in our DFT code, with a search for lower electronic states, 2 runs (111 to 114 atoms): 697 to 2,058 s each on 16 vCPUs (Intel Xeon).", "r²SCAN+rVV10 single point on a slab in our DFT code, with a search for lower electronic states (114 atoms): 217 s on 16 vCPUs (AMD EPYC).", "optB88-vdW single point on a slab in our DFT code, with a search for lower electronic states (114 atoms): 59 s on 16 vCPUs (AMD EPYC).", "RPBE single point on a slab in our DFT code, with a search for lower electronic states (114 atoms): 87 s on 16 vCPUs (Intel Xeon).", "rev-vdW-DF2 force constants of an adsorbate by finite differences in our DFT code (114 atoms): 256 s on 16 vCPUs (AMD EPYC)."]}